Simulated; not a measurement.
{"formula": "OsB2", "space_group": "Pmmn", "property": "the elastic constants, and the bulk, shear and Young's moduli", "method": {"name": "small strains, starting from the crystal as relaxed in SCAN", "program": "VASP 6.6.1", "run_in": "SCAN", "as_run": ["VASP strained the relaxed crystal, in SCAN."], "in_general": "The cell is strained slightly along each independent direction, its atoms are relaxed, and the elastic constants are read from the stresses, in the ground state's own method and magnetic order. The moduli are Hill's means for a dense polycrystal at 0 K. They say how a perfect crystal gives at first, and nothing of when it yields or breaks. Our DFT code, VASP or ABINIT gives the forces and stresses, and our own scripts fit the constants to them. Outside our DFT code they also relax the atoms, and they correct VASP's stress for its cutoff."}, "notes": ["VASP strained the relaxed crystal, in SCAN."], "structure": {"origin_choice": 2, "cell": {"a": 2.863, "b": 4.66, "c": 4.062}, "sites": [["Os", "2a", 0.25, 0.25, 0.1564], ["B", "4e", 0.25, 0.0561, 0.6395]], "relaxed_in": "SCAN", "starting_structure": "a measured one from the Crystallography Open Database"}, "values": {"bulk_modulus_in_GPa": 331, "shear_modulus_in_GPa": 177, "Young's_modulus_in_GPa": 451}, "notes_on_the_results": {"notes": ["Elastic constants in GPa (atoms relaxed under strains of about 2%, x along a and y in the plane of a and b): C₁₁ = 578, C₁₂ = 184, C₁₃ = 136, C₂₂ = 603, C₂₃ = 194, C₃₃ = 793, C₄₄ = 181, C₅₅ = 83.3, C₆₆ = 211.", "A polycrystal, by Hill's mean: bulk modulus 331 GPa, shear modulus 177 GPa, Young's modulus 451 GPa, Poisson's ratio 0.27."]}, "run_times": {"this_calculation": ["The learned potential PET-OMat, finite-difference Hessian to precondition DFT's relaxation, 6 runs (6 atoms): 9 to 10 s each on 4 vCPUs (AMD EPYC), summing to 55 s.", "VASP, SCAN relaxation in a fixed cell for the elastic constants, 6 runs (6 atoms, 6,120 k-points): from 10 min to 13 min (both of those: 4 steps) on 32 vCPUs, summing to 71 min.", "Together these used 38 vCPU-hours."]}}